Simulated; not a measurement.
{"formula": "BaGd2PtO5", "space_group": "P4/mbm", "property": "altermagnetism and spin splitting", "method": {"name": "r²SCAN", "program": "dft", "known_error": "Its classing of a given order agreed with a second analysis for all 137 antiferromagnets in our tests, and r²SCAN overstated the largest splitting by 40% in the one metal that we set against photoemission (Yang et al., arXiv:2405.12575)."}, "notes": ["These values belong to the calculated collinear order, which may well not be the real one, and another order would have others.", "A mean splitting is over a k-mesh with points where symmetry allows no splitting, which in our tests made it typically 5% too low, and can hide most of a small one.", "The remaining notes are on the crystal's structure and ground state.", "The gap in r²SCAN is typically 20 to 30% too narrow, by our tests.", "With spin–orbit coupling a gap in r²SCAN is usually too narrow, so it needn't be nearer the real one than the gap without.", "r²SCAN can choose the wrong magnetic order, or give one to a crystal that really has none."], "structure": {"cell": {"a": 6.627, "c": 5.905}, "sites": [["Ba", "2a", 0, 0, 0], ["Gd", "4h", 0.1743, 0.6743, 0.5], ["Pt", "2d", 0, 0.5, 0], ["O", "2b", 0, 0, 0.5], ["O", "8k", 0.3598, 0.8598, 0.2574]], "relaxed_in": "r²SCAN", "starting_structure": "a measured one from the Crystallography Open Database"}, "values": {"is_altermagnet": true, "largest_spin_moment_within_a_sphere_μB": 6.84, "wave_type": "d", "mean_splitting_in_the_top_1_eV_of_filled_states_eV": 0.015, "mean_splitting_in_the_bottom_1_eV_of_empty_states_eV": 0.013, "largest_splitting_in_those_filled_states_eV": 0.089, "is_clearly_below_other_sorts_of_order": false, "best_other_order_less_best_altermagnet_meV_per_magnetic_atom": -0.1}, "ground_state": {"method": "r²SCAN", "program": "dft", "energy_above_hull_meV_per_atom": 0, "magnetic_order": "antiferromagnetic"}, "notes_on_the_results": {"notes": ["In the calculated order, spins are parallel out to 3.27 Å, and opposed in all of the Gd–Gd pairs at 3.46 Å and in none at 4.90 Å. The real crystal's pattern can be another.", "It is an altermagnet, of d-wave type. No translation or inversion takes one spin's atoms to the other's, but a fourfold rotation does. So the two spins' bands are split, with a sign that changes across two surfaces through Γ. Of the orders that were searched, the best that isn't an altermagnet lies within 0.5 meV per Gd of it, which is too close to rank. That compares the best order of each sort on the structure and k-points of the search's rougher runs, and so leaves out what each gains by relaxing. The two oppose about the same shares of the near pairs of spins, so a list of orders by those shares may show them as one. An order that alternates from cell to cell is no altermagnet. For each of the 5 distinct ways to double the cell, the one that is most like this order was also run, with no atom moved from this order's own relaxed structure. The lowest of those, which alternates across the (001) planes, lies within 0.5 meV per Gd of it, which is too close to rank. The energy that is given for the best other order counts the lowest of the doubled cells too.", "The splittings leave out spin–orbit coupling, and are between each band and the same band of the other spin at its k-point. The largest splitting found in the top 1 eV of the filled states is 0.089 eV, between −0.59 and −0.51 eV from the valence top, at a point near k = (0.37, 0.37, 0.04). Bands are paired in order of energy, which understates a splitting where they cross. Here k is in the reciprocal axes of the conventional cell."]}, "run_times": {"this_property": ["r²SCAN single point, 6 runs (spin-polarised): from 16 s (18 atoms, 128 k-points) to 72 s (36 atoms, 64 k-points) on 16 vCPUs (AMD EPYC), summing to 4.2 min."]}}